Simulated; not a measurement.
{"formula": "V2WSe4S2", "space_group": "P3m1", "property": "shifts of the vibrations at Γ with pressure", "method": {"name": "harmonic modes at Γ, from force constants by displacements in r²SCAN+rVV10, in cells with 1% less and more volume, with the shape and atoms relaxed, in the same magnetic order", "program": "The DFT code, with our own scripts for the modes and their slopes", "known_error": "We haven't tested a magnet's slopes against measurement, but in 14 insulators without moments, half of 62 measured slopes, all under 10 cm⁻¹ per GPa, were met within 0.4."}, "notes": ["A Grüneisen parameter is −d ln ν/d ln V, and a slope is that times the frequency over the bulk modulus, both at zero pressure and 0 K.", "A line whose frequency is imaginary or zero is given no shift.", "Under 50 cm⁻¹ neither a Grüneisen parameter nor a slope counts as a value, since a small error in the forces can change them much.", "In our tests, two codes' Grüneisen parameters differed by up to 0.15 for lines above 170 cm⁻¹, and mostly by up to 0.4 for those from 90 to 150, and none under 90 was compared. For a line near 90 cm⁻¹ that pressure softens fast, they were −5.9 and −4.4.", "Polar modes are taken at their transverse frequencies.", "A negative frequency is an imaginary one.", "The values leave out spin–orbit coupling.", "The remaining notes are on the crystal's structure and ground state.", "r²SCAN+rVV10 can choose the wrong magnetic order, or give one to a crystal that really has none."], "caution": "Some of these results are doubtful; see the notes after them.", "values": {"highest_mode_slope_cm-1_per_GPa": 3.4, "highest_mode_gruneisen_parameter": 0.26, "least_gruneisen_parameter_of_modes_from_50_cm-1": 0.21, "modes": [{"frequency_cm-1": -4, "symmetry": "E", "allowed_in": "Raman and infrared", "gruneisen_parameter": null, "slope_cm-1_per_GPa": null, "kinetic_energy_and_motion": "Se 41%, W 34%"}, {"frequency_cm-1": 20, "symmetry": "E", "allowed_in": "Raman and infrared", "gruneisen_parameter": null, "slope_cm-1_per_GPa": null, "kinetic_energy_and_motion": "Se 63%, V 20%"}, {"frequency_cm-1": 34, "symmetry": "A1", "allowed_in": "Raman and infrared", "gruneisen_parameter": null, "slope_cm-1_per_GPa": null, "kinetic_energy_and_motion": "W 41%, Se 34%"}, {"frequency_cm-1": 40, "symmetry": "A1", "allowed_in": "Raman and infrared", "gruneisen_parameter": null, "slope_cm-1_per_GPa": null, "kinetic_energy_and_motion": "Se 69%, V 23%"}, {"frequency_cm-1": 130, "symmetry": "E", "allowed_in": "Raman and infrared", "gruneisen_parameter": 0.3, "slope_cm-1_per_GPa": 1.2, "kinetic_energy_and_motion": "Se 100%"}, {"frequency_cm-1": 131, "symmetry": "E", "allowed_in": "Raman and infrared", "gruneisen_parameter": 0.5, "slope_cm-1_per_GPa": 1.8, "kinetic_energy_and_motion": "Se 100%"}, {"frequency_cm-1": 230, "symmetry": "A1", "allowed_in": "Raman and infrared", "gruneisen_parameter": 0.26, "slope_cm-1_per_GPa": 1.9, "kinetic_energy_and_motion": "Se 100%"}, {"frequency_cm-1": 232, "symmetry": "A1", "allowed_in": "Raman and infrared", "gruneisen_parameter": 0.4, "slope_cm-1_per_GPa": 2.9, "kinetic_energy_and_motion": "Se 100%"}, {"frequency_cm-1": 283, "symmetry": "E", "allowed_in": "Raman and infrared", "gruneisen_parameter": 0.21, "slope_cm-1_per_GPa": 1.9, "kinetic_energy_and_motion": "V 76%, Se 24%; stretches V–Se"}, {"frequency_cm-1": 283, "symmetry": "E", "allowed_in": "Raman and infrared", "gruneisen_parameter": 0.22, "slope_cm-1_per_GPa": 1.9, "kinetic_energy_and_motion": "V 76%, Se 24%; stretches V–Se"}, {"frequency_cm-1": 285, "symmetry": "E", "allowed_in": "Raman and infrared", "gruneisen_parameter": 0.23, "slope_cm-1_per_GPa": 2.0, "kinetic_energy_and_motion": "S 100%; stretches W–S"}, {"frequency_cm-1": 340, "symmetry": "E", "allowed_in": "Raman and infrared", "gruneisen_parameter": 0.24, "slope_cm-1_per_GPa": 2.5, "kinetic_energy_and_motion": "S 74%, W 26%; stretches W–S"}, {"frequency_cm-1": 368, "symmetry": "A1", "allowed_in": "Raman and infrared", "gruneisen_parameter": 0.24, "slope_cm-1_per_GPa": 2.8, "kinetic_energy_and_motion": "V 75%, Se 25%; stretches V–Se"}, {"frequency_cm-1": 369, "symmetry": "A1", "allowed_in": "Raman and infrared", "gruneisen_parameter": 0.27, "slope_cm-1_per_GPa": 3.1, "kinetic_energy_and_motion": "V 75%, Se 25%; stretches V–Se"}, {"frequency_cm-1": 418, "symmetry": "A1", "allowed_in": "Raman and infrared", "gruneisen_parameter": 0.22, "slope_cm-1_per_GPa": 2.8, "kinetic_energy_and_motion": "S 100%; stretches W–S"}, {"frequency_cm-1": 423, "symmetry": "A1", "allowed_in": "Raman and infrared", "gruneisen_parameter": 0.26, "slope_cm-1_per_GPa": 3.4, "kinetic_energy_and_motion": "S 75%, W 25%; stretches W–S"}], "bulk_modulus_GPa": 33, "percent_change_of_axes_for_1_percent_of_volume": {"a": 0.11, "c": 0.77}}, "structure": {"cell": {"a": 3.265, "c": 19.705}, "sites": [["V", "1a", 0, 0, 0], ["V", "1b", "1/3", "2/3", 0.3293], ["W", "1a", 0, 0, 0.6506], ["Se", "1a", 0, 0, 0.2481], ["Se", "1a", 0, 0, 0.4105], ["Se", "1b", "1/3", "2/3", 0.0812], ["Se", "1b", "1/3", "2/3", 0.9188], ["S", "1b", "1/3", "2/3", 0.5729], ["S", "1b", "1/3", "2/3", 0.7283]], "relaxed_in": "r²SCAN+rVV10", "starting_structure": "a calculated one from the Alexandria database"}, "ground_state": {"method": "r²SCAN+rVV10", "program": "dft", "energy_above_hull_meV_per_atom": 29, "magnetic_order": "ferrimagnetic", "kind_of_order_is_decided_in_this_method": false}, "notes_on_the_results": {"notes": ["The lowest frequency is too near zero to tell whether the crystal would distort, since for such a vibration a real one under 36 cm⁻¹ can't be told from an imaginary one.", "Its harmonic spectrum, by frozen waves, leaves it unsettled whether any mode is imaginary. The lowest came out at 10i cm⁻¹ at A.", "The remaining notes are on the crystal's structure and ground state.", "The magnetic order is undecided, since the lowest states are too close to rank with confidence. Its opposed V moments are equal, as in an antiferromagnet, and it counts as ferrimagnetic only because no symmetry relates their sites.", "Calculated moments can open a gap as narrow as this crystal's in one that is really a metal, as r²SCAN's do in TaSe₂, though a real gap may also be wider."]}, "run_times": {"this_property": ["r²SCAN+rVV10 relaxation in a fixed cell, 5 runs (9 atoms, 288 k-points, spin-polarised): from 17 s (1 step) to 59 s (3 steps) on 16 vCPUs (AMD EPYC), summing to 2.7 min.", "r²SCAN+rVV10 finite-difference Γ-point phonons with their ground state, 4 runs (9 atoms, spin-polarised): from 6.0 min (288 k-points) to 17 min (900 k-points) on 16 vCPUs (Intel Xeon), summing to 50 min.", "Together these used 14 vCPU-hours."]}}